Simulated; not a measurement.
{"step": "SiF2CH3* → SiFCH3* + F*", "face": "CoSi(100)", "about": "Part of a network of reactions for the thermal atomic layer deposition of CoSi on itself. The slab was cut from the crystal at rev-vdW-DF2's lattice (a = 4.419 Å), and is 7.5 Å thick, with its lowest 50% of atoms held and Co and Si outermost. In rev-vdW-DF2 it had the lowest surface energy, by only 1 to 3%, of 29 endings of 6 low-index faces that aren't polar, each in its smallest cell, at chemical potentials midway between those of the film's equilibria with its two neighbouring solids. In rev-vdW-DF2's tests of this slab with Cl, CO and an adatom, a finer k-mesh than the energies' moved an energy of adsorption by up to 0.008 eV (0.5%), a wider cell (where the site was the same) by 0.005 eV (0.3%), and more held layers by 0.01 eV (0.7%), where the percentages are of those energies' mean size. The clean slab has no moment in rev-vdW-DF2, but r²SCAN+rVV10 has a magnetic state that is 20 meV an atom lower, which isn't used.", "method": "Plane-wave PAW DFT in our DFT code. rev-vdW-DF2 made the structures and vibrations, from starts that learned potentials proposed, and r²SCAN+rVV10, optB88-vdW and RPBE are single points on those structures. optB88-vdW is close kin to rev-vdW-DF2, so their agreement shows little, and RPBE has no dispersion, so it binds large fragments too weakly. A star marks what is adsorbed. Each fragment is alone in its cell on a clean face, where a film that grows is crowded and rough. Energies are electronic, with no zero-point energy unless they say so. The slab is Co48Si48, with its lowest 48 atoms held, in a cell of 1.17 nm² by 25 Å, with a dipole correction. Its k-mesh is 2×2 shifted for structures and 3×3 for energies, which are extrapolated from a Gaussian smearing of 0.2 eV. Each energy had a search for lower electronic states. rev-vdW-DF2's also tested for a magnet, and the other methods have spin only where it found one. Wavenumbers are with the slab held still, so by the reduced mass the stretch of a bond to one of its atoms is too low, by up to about half where that atom is much the lighter. Reactants and products are each at their lowest found, and apart, from runs that aren't among those timed here. Atoms count as bonded within 1.22 times the sum of their covalent radii plus 0.1 Å, and hollows of different stacking aren't told apart.", "search": "The learned potential PET-MAD began 18 scans and 40 guesses with the bonds half made, and refined the lowest, which it also tried at 24 other places. Another learned potential climbed from 32 copies of the lowest tops. DFT tried 4 of the lowest paths, and a lower one may exist. Moves between sites and conformers are taken to be faster than the step. One calculator jumped between all these structures, which is the likely cause of any warning on its trajectory's energy.", "known_errors": ["Against 15 barriers of small molecules on Ru, Rh, Ir and NiAl, derived from measurements (three are those of functionals that match molecular beams, one of them RPBE), the mean absolute error was 0.41 eV (46% of the mean size) in rev-vdW-DF2, 0.50 (55%) in r²SCAN+rVV10, 0.35 (39%) in optB88-vdW and 0.16 (18%) in RPBE. On average rev-vdW-DF2 put the 7 from the gas 0.56 eV (77%) too low, the 5 splittings on the surface 0.29 eV (31%) too low and the 3 recombinations 0.28 eV (22%) too high. In rev-vdW-DF2, 29 differences between them of over 0.2 eV (0.87 on average) were 58% off, and 86% had the right sign. So rev-vdW-DF2 missed our pass mark (0.2 eV and 25%, with differences under 50% off and 85% right in sign). RPBE met it. Trends between faces are barely tested. No measured case had a halogen, a precursor or a large ligand, or was on Mo or a silicide.", "A random 162 steps were searched again on PET-MAD alone, about three times as hard and from another seed. In rev-vdW-DF2 its top was over 0.1 eV lower (about 14% of a typical barrier) in 24, and that much higher in 11. Only 10 of the lower ones were converged saddles that lead to the products, and those were at most 0.5 eV lower.", "As a test of the program alone, VASP made r²SCAN+rVV10 single points on the same structures for 1099 steps of smaller fragments without spin. Its barriers differed from our DFT code's by a mean 0.004 eV (0.6% of their mean size), and by at most 0.03."], "outcome": "In DFT a rough band between a minimum of the reactants and one of the products showed no saddle above both, so the top is the highest minimum on it.", "top_above_the_reactants_eV": {"rev-vdW-DF2": 0.34, "r²SCAN+rVV10": 0.34, "optB88-vdW": 0.38, "RPBE": 0.39, "range": "0.05 eV, 14% of their mean size (0.04 eV without RPBE)"}, "reaction_energy_eV": {"rev-vdW-DF2": 0.48, "r²SCAN+rVV10": 0.49, "optB88-vdW": 0.53, "RPBE": 0.47, "range": "0.06 eV, 12% of their mean size (0.05 eV without RPBE)", "signs": "agree"}, "rates": {"about": "By transition-state theory, at kT/h over the highest in free energy of the top and the two sides, with no tunnelling, diffusion or count of equivalent paths. Where two fragments meet, a constant is per site, and is to be multiplied by both coverages. The adsorbate's atoms vibrate harmonically on a rigid slab, with imaginary modes and those under 50 cm⁻¹ raised to that, which understates the entropy of what is loosely bound.", "°C": [200, 300, 400], "forward": {"rev-vdW-DF2_zero_point_change_to_the_top_eV": -0.02, "rev-vdW-DF2_prefactor_over_the_top_at_300_°C_per_s": "1.8e+13", "log10_rate_constant_per_s": {"rev-vdW-DF2": [8.8, 9.7, 10.4], "r²SCAN+rVV10": [8.7, 9.7, 10.4], "optB88-vdW": [8.3, 9.4, 10.1], "RPBE": [8.9, 9.8, 10.5], "range": [0.6, 0.4, 0.4], "range_without_RPBE": [0.5, 0.3, 0.3]}}, "backward": "In every method its free energy only falls, so it's at the theory's ceiling of kT/h, about 1e13 per s."}, "in_rev-vdW-DF2": {"apart": {"SiF2CH3*": "Si to 1 Co", "SiFCH3*": "Si to 1 Co and 1 Si", "F*": "F to 1 Si"}, "along_the_path": {"before": {"eV_against_the_top_on_the_structures_mesh": -0.35, "parting_Si5–F7_Å": 1.63, "bonded": "Si to 1 Co"}, "top": {"eV_against_the_top_on_the_structures_mesh": 0.0, "parting_Si5–F7_Å": 2.99, "bonded": "Si to 1 Co and 1 Si; F to 1 Si"}, "after": {"eV_against_the_top_on_the_structures_mesh": 0.0, "parting_Si5–F7_Å": 2.99, "bonded": "Si to 1 Co and 1 Si; F to 1 Si"}}, "at_the_top": {"bonds_to_the_slab_Å": {"Si5–Co(s)": [2.11], "Si5–Si(s)": [2.89], "F7–Si(s)": [1.66]}, "own_bonds_Å": {"C1–H2": 1.1, "C1–H3": 1.1, "C1–H4": 1.1, "C1–Si5": 1.86, "Si5–F6": 1.62}, "bader_charge_e": -0.49, "bader_charges_e": {"C1": -0.74, "H2": 0.03, "H3": 0.04, "H4": 0.05, "Si5": 1.88, "F6": -0.86, "F7": -0.88}, "work_function_eV": {"clean": 4.79, "with_it": 4.72}, "d_band_centre_of_the_bonded_atoms_when_clean_eV": -1.05, "largest_move_of_a_slab_atom_Å": 0.17, "wavenumbers_cm-1": "26 34 74 116 124 158 175 198 230 341 549 694 705 759 836 1223 1384 1388 2937 3014 3030", "structure_Å": "C1 0.00 0.00 3.30; H2 -0.80 -0.56 2.79; H3 0.62 -0.69 3.89; H4 -0.46 0.72 3.99; Si5 1.06 0.91 2.06; F6 2.23 1.55 2.97; F7 -1.62 2.21 1.76; Si(s) 1.95 -0.92 0.01; Co(s) 0.96 1.18 -0.03; Si(s) -1.16 2.19 0.16"}}, "notes": ["Another path has a saddle in rev-vdW-DF2, at +0.24 eV from this top.", "In rev-vdW-DF2, r²SCAN+rVV10, optB88-vdW, RPBE the top lies below the reactants or the products, so the barrier is only the rise to the higher of those."], "run_times": ["a search for a fragment's poses with the learned potential PET-MAD (103 atoms): 301 s on 16 vCPUs (AMD EPYC).", "a search for a step's saddles with the learned potential PET-MAD (103 atoms): 955 s on 16 vCPUs (AMD EPYC).", "rev-vdW-DF2 search for a saddle and its ends in our DFT code, with the learned potential PET-MAD choosing the steps, 2 runs (103 atoms): 395 to 1,816 s each on 16 vCPUs (AMD EPYC).", "rev-vdW-DF2 relaxation of a slab in our DFT code (96 atoms): 26 s on 16 vCPUs (AMD EPYC).", "rev-vdW-DF2 single point on a slab in our DFT code, with a search for lower electronic states, 3 runs (96 to 103 atoms): 18 to 424 s each on 16 vCPUs (AMD EPYC).", "r²SCAN+rVV10 single point on a slab in our DFT code, with a search for lower electronic states, 2 runs (96 to 103 atoms): 140 to 173 s each on 16 vCPUs (AMD EPYC).", "optB88-vdW single point on a slab in our DFT code, with a search for lower electronic states, 2 runs (96 to 103 atoms): 42 to 55 s each on 16 vCPUs (AMD EPYC).", "RPBE single point on a slab in our DFT code, with a search for lower electronic states, 2 runs (96 to 103 atoms): 36 to 49 s each on 16 vCPUs (AMD EPYC).", "searches for saddles and their ends with a learned potential, and not DFT (103 atoms): 33 s on one shared H100.", "rev-vdW-DF2 force constants of an adsorbate by finite differences in our DFT code, 2 runs (103 atoms): 218 to 356 s each on 16 vCPUs (AMD EPYC)."]}